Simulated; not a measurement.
{"formula": "Zr2RhGe", "space_group": "Pmc2_1", "property": "orbital make-up of the electronic states", "method": {"name": "r²SCAN, with Löwdin's projections of the states", "program": "our DFT code", "known_error": "In our tests on 61 crystals, our DFT code and VASP agreed within 0.05 eV on a centre and 1 point on a share nine times in ten, but another choice of orbitals often changes a share by 10 to 60% of itself, and typically moves a centre by 0.1 eV, or by 0.3 for an early metal's d and 0.7 for a metal's p."}, "notes": ["Our DFT code projects the states on free atoms' orbitals, made orthogonal by Löwdin's method, and our own script averages over energy, so counts and shares are approximate.", "A shell's centre is the mean energy of the middle 80% of its filled states, over all its element's atoms, and its marks are the means around their 10% and 90% points. Its count includes its share of the bonds, so a formally empty shell has one too.", "Energies are from the Fermi level, and states are counted down to −12 eV, or −17 for Zr 4d, Ge 4s and Ge 4p. A shell may have gaps between its marks, so its centre is a mean and needn't be a level. Weight in a distant band can pull a mark far out, and the centre too.", "Densities of states are of both spins, and are converged to about 5%, except beside narrow peaks and in dips. Those at the Fermi level are averaged over about 0.1 eV, so beside a steep edge they take in its tail.", "The rest of the states lies in shells that aren't named, such as most elements' outer s, or in no orbital, as between the atoms. Most metals' empty p shells aren't projected on, so their neighbours' counts and shares take in part of that weight."], "structure": {"cell": {"a": 4.011, "b": 5.458, "c": 6.86}, "sites": [["Zr", "2a", 0, 0.1248, 0], ["Zr", "2b", 0.5, 0.3908, 0.3525], ["Rh", "2a", 0, 0.4007, 0.623], ["Ge", "2b", 0.5, 0.1038, 0.7184]], "relaxed_in": "r²SCAN", "starting_structure": "a calculated one from the Open Quantum Materials Database"}, "values": {"filled_shells": {"Zr 4d": {"electrons_per_atom": 2.9, "centre_eV": -2.44, "lower_mark_eV": -5.3, "upper_mark_eV": -0.5}, "Rh 4d": {"electrons_per_atom": 8.3, "centre_eV": -3.2, "lower_mark_eV": -4.4, "upper_mark_eV": -1.6}, "Ge 4s": {"electrons_per_atom": 1.3, "centre_eV": -9.35, "lower_mark_eV": -10.1, "upper_mark_eV": -5.8}, "Ge 4p": {"electrons_per_atom": 3.1, "centre_eV": -3.2, "lower_mark_eV": -5.0, "upper_mark_eV": -1.0}}, "states_at_the_fermi_level_per_eV_per_atom": 0.81, "mean_states_per_eV_per_atom_in_ranges_from_the_fermi_level": {"−1.5 to 0 eV": 0.62, "−0.3 to 0 eV": 0.55, "0 to 0.3 eV": 0.82, "0 to 1.5 eV": 0.74}, "shares_at_the_fermi_level_percent": {"Zr 4d": 65, "Rh 4d": 19, "Ge 4p": 5, "the rest": 11}, "states_at_the_fermi_level_per_eV_per_atom_of_its_element": {"Zr 4d": 1.06, "Rh 4d": 0.61, "Ge 4s": 0.012, "Ge 4p": 0.17}}, "ground_state": {"method": "r²SCAN", "program": "our DFT code", "energy_above_hull_meV_per_atom": 45, "magnetic_order": "none"}, "notes_on_the_results": {"notes": ["Within 1.5 eV of the Fermi level the density of states, per eV and atom and averaged over about 0.1 eV, is highest (0.91) at +0.65 eV. Within 1.5 eV of the Fermi level it is lowest (0.31) at −0.55 eV."]}, "run_times": {"this_property": ["Our DFT code, r²SCAN single point with density of states (8 atoms, 315 k-points, 1,920-point k-mesh for the density of states): 41 s on 16 vCPUs (AMD EPYC)."]}}